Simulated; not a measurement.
{"film": "amorphous InGaZnO₄ of low density (5.53 g/cm³)", "defect": "an oxygen vacancy", "series": "Oxygen vacancies in amorphous InGaZnO₄ of low density (5.53 g/cm³), from site to site", "method": "Plane-wave PAW DFT in our DFT code, at the one k-point (¼, ¼, ¼) and at the film's own fixed lattice. r²SCAN found the structures, with the middle of a smooth cutoff at 330 eV in the searches and then at 540 eV. HSE06, DD-PBE0 and HISS are single points at those structures, at 510 eV. DD-PBE0 has 1/ε∞ = 0.292 of exact exchange, by the film's calculated ε∞, and HISS is a double range-separated hybrid. An even number of electrons was relaxed without spin, and then tested for a lower magnetic state in r²SCAN, but in the hybrids only at saddles with a narrow gap. \"HSE06, relaxed\" is no single point, but has each structure converged again in HSE06. At each charge DFT relaxed starting structures about the site, and for a full shell that stayed there a learned potential proposed more. The lowest form at the site was taken, which needn't be the lowest in the cell. Where hops were searched, it then settled, step by step, into any lower minimum that it reaches with its electrons kept, either over less than 0.2 eV or, if that minimum is no hop away, by a way no higher than its lowest hop. Values are for the settled form unless they say otherwise. A vacancy lies at that O site of the perfect film which is left over when all O are matched to those by the least movement, so it can move while trapped electrons stay on some of the same metals. An ionised one often settles at another site, and its main level then includes that move. Annealing, which wasn't done, would let an ionised one find lower sites and the glass close up further about it, and so raise its levels. A formation energy has the Fermi level at the conduction edge, counts O from ½O₂ and H from ½H₂ at rest, and has Kumagai and Oba's correction for a charge's images. A level (q/q′) is the Fermi level at which those charges tie. Levels are counted from the same method's conduction edge in the perfect cell, with its atoms at rest, so a negative one is in the gap and a positive one in the band. That edge is at Γ, from a 2×2×2 mesh. Electrons that spread over more than a quarter of the atoms are the band's, and give no value. Atoms' shares and charges, lengths and harmonic wavenumbers are r²SCAN's. A free energy adds the ideal gas and three modes for each atom that comes or goes, and no other change in the film's vibrations or edges. To see whether the glass itself had relaxed, each full shell's form was undone, with any missing O put back in the best of up to 25 holes. A form one hop away wasn't, and may include such a gain. It's the end of one of the lowest few hops, and others may end lower. In, Ga and Zn count as bonded to O within 2.65, 2.35 and 2.5 Å, and to H within 2.45, 2.2 and 2.25. A bond to O is broken or made if it passes that by 0.15 Å on both sides. Coordinates are in Å from the O, the vacant site, the H or the middle of two H.", "film's_making": "The film is modelled by 8 cubic, periodic and stoichiometric cells of 168 atoms, with no surface and no hydrogen of their own. A learned potential cooled each from a melt, at 10 K/ps from 1,900 to 700 K, in a swollen box that it then released, which left it less dense, with wider voids. r²SCAN relaxed the cells to zero pressure, though a cube keeps a shear stress of about 1 GPa, and aged them: it put a vacancy (neutral, and +2) or a proton at each O, or a hydride beside each metal atom, relaxed, undid that and relaxed again, and kept any form that was over 0.04 eV lower with no O–O or metal–metal bond. A wider search can still find lower ones. A sputtered or ALD film isn't made so, and its structure may differ.", "known_errors": "At 34 sites r²SCAN's search was repeated with twice the effort and another seed. Of their 60 forms, 49 kept their energy within 0.05 eV. Seven came out lower, by up to 0.4 eV (about 30% of r²SCAN's gap), and four higher, by up to 0.75. Forms in five compositions were relaxed again in cells eight times as large, in r²SCAN at the lower cutoff and with no new search. Some bare vacancies then gave their electrons to the band, and fell by 0.4 to 1.5 eV (30% of r²SCAN's gap or more), so the small cell can hold forms that a film wouldn't. They were all three neutral ones whose filled level lay within 0.3 eV of the conduction edge, three of 13 from there to 0.7, and seven of nine at +1 within 0.6, but none of 13 deeper forms. With electrons kept at the defect, 39 levels moved by 0.05 eV (root mean square; 4% of that gap), and 81 formation energies by 0.06, but 20 others, in which more than five atoms move over 0.5 Å, by 0.18 (15%). At the same structures, 16 r²SCAN levels differed in VASP by 0.04 eV, and 40 formation energies by 0.07 (root mean squares; 3 and 5% of the gap). From each method's conduction edge, 29 levels lay on average 0.57 eV higher in r²SCAN than in the RPA with G₀W₀'s edge, and 0.40 higher in HSE06 (19 and 14% of G₀W₀'s gap). DD-PBE0's and HISS's differed from the RPA's by 2 and 5% of it (root mean squares), though their gaps are 17% wider. Where the ionised vacancy barely stays at its site, how far it settles depends on the search. ", "lab_check": "We found no measured thermodynamic level or formation energy of this defect in an amorphous film, so those and their trends with composition are unchecked. In crystalline ZnO, each method makes the vacancy deep, with no stable +1 charge, as is observed. Its filled level's depth there was 32% (1.0 eV) less than its absorption peak's energy in HSE06, which misses our bar of 0.8 eV, and 9 to 11% less in DD-PBE0 and HISS. With no bar set, 53 neutral vacancies' filled levels in amorphous InGaZnO₄ were compared with the mean optical depths of states in two sorts of transistor, which were put down to vacancies only by comparison with DFT. On average HSE06's were 17 and 31% too shallow, DD-PBE0's 36 and 13% too deep, and HISS's within 15%. HSE06's gap of amorphous InGaZnO₄ is 21% under measured ones, and DD-PBE0's and HISS's are 8 to 9% over.", "cell": {"atoms": "In24 Ga24 Zn24 O96", "side_Å": 13.13, "film's_density_g/cm³": 5.53}, "site": "cell 3, site 129 (Ga2Zn3), an O that was chosen at random, apart from its cell's others", "that_O_in_the_perfect_film": {"its_metals_(and_how_many_O_each_has)": "Ga at 1.86 Å (4 O), Zn at 2.02 Å (4 O), Ga at 2.14 Å (5 O), Zn at 2.15 Å (4 O), Zn at 2.35 Å (5 O)", "Bader_charge_e": -1.35, "electron's_potential_energy_over_the_mean_at_O_eV": 0.06, "atoms_within_3.5_Å_xyz": "O 0.00 0.00 0.00; Ga 1.13 -0.73 -1.28; Zn 1.23 1.59 0.20; Ga -1.48 0.31 -1.51; Zn -1.19 -1.56 0.87; Zn -1.64 1.06 1.30; O -2.46 -0.43 -0.08; O -0.18 -0.60 -2.58; O 2.14 0.87 -1.49; O -0.21 2.49 1.24; O -1.03 -0.42 2.57; O 1.82 -2.17 -0.37; O -1.71 2.16 -1.21; In 0.80 0.39 3.13; O 2.19 1.49 1.92"}, "cell's_gap_eV": {"r²SCAN": 1.5, "HSE06": 2.61, "DD-PBE0": 3.72, "HISS": 3.56, "HSE06, relaxed": 2.78}, "calculated_static_permittivity_in_the_correction": 11.0, "charges": [{"charge": "+2", "starting_structures": "27", "film's_change": {"furthest_move": "Ga by 0.90 Å", "move_over_0.5_Å": "2 Ga, 1 Zn and 4 O", "bonds_broken": "2 Zn–O", "bonds_made": "1 In–O, 3 Ga–O and 2 Zn–O"}, "atoms_within_3.5_Å_xyz": "Zn 1.38 1.61 0.15; O -2.16 -0.44 -0.14; Ga -1.42 0.34 -1.70; Zn -1.68 0.95 1.36; Zn -1.32 -1.87 0.76; O -0.19 2.20 1.08; O -0.07 -0.61 -2.47; O 2.04 0.89 -1.45; O -0.94 -0.55 2.47; O 1.73 -2.08 -0.28; Ga 1.68 -1.05 -1.93; O -1.63 2.14 -1.32; O 2.21 1.46 1.93; In 0.83 0.35 3.17", "formation_energy_eV": {"r²SCAN": 2.84, "HSE06": 3.17, "DD-PBE0": 4.21, "HISS": 4.39, "HSE06, relaxed": 3.21}, "of_which_the_images'_correction_in_r²SCAN_eV": 0.45}, {"charge": "+1", "starting_structures": "4, of which 2 gave electrons to the conduction band", "trapped_electrons": {"of_the_highest_filled_level": "Ga with 3 O has 27% (and gains 0.48 e), Zn with 3 O has 7% (and gains 0.10 e)", "closest_of_those_metals": "Ga–Zn at 2.70 Å, against 2.76 in the perfect film"}, "film's_change": {"furthest_move": "Zn by 0.30 Å"}, "trapped_electrons'_Kohn–Sham_level_eV": {"r²SCAN": -0.64, "HSE06": -1.19, "DD-PBE0": -2.16, "HISS": -1.73, "HSE06, relaxed": -1.21}, "formation_energy_eV": {"r²SCAN": 3.85, "HSE06": 3.96, "DD-PBE0": 4.52, "HISS": 4.7, "HSE06, relaxed": 4.0}, "of_which_the_images'_correction_in_r²SCAN_eV": 0.14}, {"charge": "0", "starting_structures": "40, of which 8 gave electrons to the conduction band", "trapped_electrons": {"of_the_highest_filled_level": "Zn with 2 O has 18% (and gains 0.67 e), Ga with 3 O has 12% (and gains 0.52 e)", "closest_of_those_metals": "Zn–Ga at 2.34 Å, against 2.76 in the perfect film"}, "film's_change": {"furthest_move": "O by 0.98 Å", "move_over_0.5_Å": "1 O", "bonds_broken": "1 Zn–O"}, "atoms_within_3.5_Å_xyz": "Zn 0.92 1.32 0.40; Ga 1.20 -0.44 -1.13; Ga -1.58 0.37 -1.64; O -2.29 -0.39 -0.05; Zn -1.42 -1.78 0.89; O -0.24 -0.62 -2.36; Zn -1.80 1.02 1.43; O -1.02 -0.48 2.50; O -0.38 2.40 1.33; O 1.78 -2.10 -0.34; O -1.75 2.17 -1.23; O 2.12 1.52 1.95; In 0.77 0.38 3.18; O 2.45 0.34 -2.23", "trapped_electrons'_Kohn–Sham_level_eV": {"r²SCAN": -1.05, "HSE06": -1.79, "DD-PBE0": -2.79, "HISS": -2.42, "HSE06, relaxed": -1.76}, "formation_energy_eV": {"r²SCAN": 3.64, "HSE06": 3.5, "DD-PBE0": 3.58, "HISS": 3.83, "HSE06, relaxed": 3.52}}], "level_(+2/0)_from_the_conduction_edge_eV": {"r²SCAN": 0.4, "HSE06": 0.16, "DD-PBE0": -0.32, "HISS": -0.28, "HSE06, relaxed": 0.16}, "stable_charge_at_the_conduction_edge,_before_any_hop": {"r²SCAN": "+2", "HSE06": "+2", "DD-PBE0": "0", "HISS": "0", "HSE06, relaxed": "+2"}, "those_methods_agree_on_it": false, "levels_with_every_charge_at_the_chosen_site_eV": {"(+2/+1)": {"r²SCAN": 1.0, "HSE06": 0.78, "DD-PBE0": 0.31, "HISS": 0.31, "HSE06, relaxed": 0.79}, "(+1/0)": {"r²SCAN": -0.21, "HSE06": -0.46, "DD-PBE0": -0.94, "HISS": -0.87, "HSE06, relaxed": -0.48}}, "correlation_energy_U_there,_the_second_electron's_level_less_the_first's_eV": {"r²SCAN": -1.21, "HSE06": -1.24, "DD-PBE0": -1.24, "HISS": -1.19, "HSE06, relaxed": -1.28}, "notes": ["At charge +2, the film doesn't go back once the defect is undone, but in r²SCAN stays 0.29 eV over where it began.", "HSE06's relaxation of the perfect film moved an atom by 0.6 Å, so its formation energies may include a change of the film's own."], "note_on_the_runs": "A run of rough relaxations has up to four, with the time of all and the steps of the longest.", "run_times": ["rough r²SCAN relaxations of a search, in our DFT code, 29 runs (167 to 168 atoms): 63 to 652 s each on 8 vCPUs (AMD EPYC).", "relaxations with a learned potential, and not DFT, 2 runs (167 atoms): 6 s each on one shared H100.", "r²SCAN relaxation and single point, in our DFT code, 5 runs (167 to 168 atoms): 187 to 726 s each on 8 vCPUs (AMD EPYC).", "single points in HSE06, DD-PBE0, HISS, with the search for lower states, in our DFT code, 4 runs (167 to 168 atoms): 41 to 208 s each on one H200.", "HSE06 relaxation and single point, in our DFT code, 4 runs (167 to 168 atoms): 24 to 61 s each on one H200.", "rough r²SCAN relaxations of a search, in our DFT code (167 atoms): 164 s on 4 vCPUs (AMD EPYC).", "the molecule O₂ in each method, in our DFT code (2 atoms): 229 s on 8 vCPUs (AMD EPYC).", "r²SCAN force constants by finite differences, in our DFT code (168 atoms): 200 s on 8 vCPUs (AMD EPYC).", "single points in r²SCAN, HSE06, DD-PBE0, HISS, with the search for lower states, in our DFT code (168 atoms): 135 s on one H200.", "single points in HSE06, with the search for lower states, in our DFT code (168 atoms): 38 s on one H200."]}